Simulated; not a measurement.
{"formula": "Ti3IrN", "space_group": "Cmcm", "property": "optical response and colour of a metal", "method": {"name": "r²SCAN", "program": "dft", "known_error": "In our tests on 21 metals, its reflectance near 633 nm missed the measured one by 4 percentage points in the median, but by 19 to 28 in copper, TiN and AuAl₂, and in an earlier test by 38 in VN."}, "notes": ["The spectrum is that of independent particles, without local fields or spin–orbit coupling. The free electrons' damping isn't calculated, but taken as 0.1 eV. The transitions between bands are smeared by 0.1 eV, and their lifetimes, which would smooth peaks and dips, are left out.", "A reflectance is a flat surface's at normal incidence, and the colour is that of its mirror reflection in daylight. They and ε are means over polarisations. The film is free-standing and has that mean ε, and the sunlight is AM1.5G. The sphere is far smaller than the wavelength, and a value for a range is a mean over photon energy. The dip is the lowest clear local minimum from 390 to 750 nm, and its place is only rough.", "The lowest plasmon is taken as the first energy at which ε₁ rises through zero with an ε₂ under 2, or under 5 if that zero is sharp. The strongest peak of energy loss can lie far higher. Over 8 eV ε₁ often grazes zero, so the plasmon can be many eV wide, and another zero could have counted. Its energy hasn't been tested against measurement."], "structure": {"cell": {"a": 2.986, "b": 10.969, "c": 8.204}, "sites": [["Ti", "4c", 0, 0.047, 0.25], ["Ti", "8f", 0, 0.3732, 0.0519], ["Ir", "4c", 0, 0.7432, 0.25], ["N", "4a", 0, 0, 0]], "relaxed_in": "r²SCAN", "starting_structure": "a calculated one from the Alexandria database"}, "values": {"unscreened_plasma_energy_of_free_electrons_eV": 2.71, "least_unscreened_plasma_energy_over_polarisations_eV": 2.06, "polarisation_of_plasmon_and_onset": "along c", "lowest_plasmon_eV": 14.77, "interband_onset_eV": null, "reflectance_percent": {"450 nm": 47, "550 nm": 51, "633 nm": 52, "650 nm": 52}, "permittivity_at_633_nm": {"ε1": 4.1, "ε2": 21}, "dip_in_reflectance": {"wavelength_nm": 440, "reflectance_percent": 46}, "interband_ε2": {"0.5 eV": 56, "0.75 eV": 49, "1 eV": 38, "1.25 eV": 33, "1.5 eV": 31, "2 eV": 21, "3 eV": 18, "5 eV": 10}, "colour_CIELAB": {"L*": 76, "a*": -1, "b*": 3, "C*": 3}, "sunlight_absorbed_by_an_opaque_piece_percent": 44, "daylight_through_a_10_nm_film_percent": 22, "width_of_hyperbolic_range_eV": 0.0, "absorption_of_a_small_sphere_in_water_um2_per_um3": {"400 to 700 nm": 12, "700 to 1350 nm": 4.3}, "mean_interband_ε2_from_800_to_2500_nm": 40}, "ground_state": {"method": "r²SCAN", "program": "dft", "energy_above_hull_meV_per_atom": 12, "magnetic_order": "none"}, "notes_on_the_results": {"notes": ["The free electrons' plasma energy is 2.71 eV (2.9 along a, 2.1 along b and 3.1 along c). The plasmon is given for light polarised along c, where the crystal conducts best. That polarisation's ε₁ first rises through zero at 0.49 eV, but with an ε₂ of 46 that is too damped to count as a plasmon. The lowest zero that is sharp, or has little loss, is the plasmon at 14.77 eV.", "Up to 8 eV, the mean ε₂ of the transitions between bands has a local peak of 56 at 0.5 eV. For light polarised along c, the ε₂ of the transitions between bands is already over 1 at 0.3 eV, the lowest energy that is looked at, so no onset is given. A clear window, in which it stays under 1 just above the plasmon, is looked for only where the plasmon lies under 5 eV.", "At 633 nm, depending on the polarisation, it reflects 52% along a, 53% along b and 49% along c, a contrast of 4 points.", "The absorption of a small sphere of it in water has no strong, clear peak between 0.5 and 5 eV, but rises to 53 μm² per μm³ by 5 eV. The sphere's plasmon needs ε₁ near −3.5 and a small ε₂.", "From 3.07 eV to 4.24 eV, ε₁ is negative for one polarisation and positive for another, and that is the widest of several such stretches. But to count as hyperbolic it has to be larger in size than ε₂ in both, and no such range is 0.05 eV wide. Within that stretch it comes nearest at 3.64 eV, where ε is −4.8 + 17i along a, 0.04 + 17i along b and 5.5 + 19i along c.", "The remaining notes are on the crystal's structure and ground state.", "The crystal lies 12 meV per atom above another structure of this formula, one from Alexandria in space group Imma."]}, "run_times": {"this_property": ["r²SCAN single point with independent-particle optics (10 atoms, 432 k-points, 216-point k-mesh for the optics, 143 bands, k·p interpolation between the k-points): 71 s on 4 vCPUs (AMD EPYC)."]}}